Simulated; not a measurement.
{"formula": "CaGe4O9", "space_group": "C2", "property": "point defect", "of": {"defect": "Cl on O's site", "site": ["O", "4c", 0.2218, 0.6731, 0.4023]}, "method": {"name": "HSE06 supercell at one k-point, with the atoms held where r²SCAN left them after a search in PBEsol, and corrected for its size", "program": "VASP 6.6.1, with our DFT code for the band gap and the permittivities, and pydefect 0.10.1 for the correction", "known_error": "Twenty donors' levels were 0.13 eV from measured ones on average, but the eight deeper than 0.1 eV were 0.3 off and the worst 1.2."}, "notes": ["The remaining notes are on the crystal's structure and ground state.", "The gap in r²SCAN is typically 20 to 30% too narrow, by our tests."], "caution": "Some of these results are doubtful; see the notes after them.", "structure": {"cell": {"a": 7.208, "b": 11.119, "c": 4.715, "beta": 116.13}, "sites": [["Ca", "2a", 0, 0, 0], ["Ge", "2a", 0, 0.6865, 0], ["Ge", "2b", 0, 0.5105, 0.5], ["Ge", "4c", 0.2249, 0.286, 0.3173], ["O", "2a", 0, 0.2295, 0], ["O", "4c", 0.1051, 0.8168, 0.8467], ["O", "4c", 0.1441, 0.5718, 0.8755], ["O", "4c", 0.2017, 0.4211, 0.4918], ["O", "4c", 0.2218, 0.6731, 0.4023]], "relaxed_in": "r²SCAN", "starting_structure": "a calculated one from the Open Quantum Materials Database"}, "values": {"host_band_gap_eV": 5.17, "stable_charges": [1, -1], "transition_levels": [{"charges": "+1/-1", "above_valence_band_eV": 4.04, "below_conduction_band_eV": 1.13}]}, "ground_state": {"method": "r²SCAN", "program": "our DFT code", "energy_above_hull_meV_per_atom": 27, "magnetic_order": "none"}, "notes_on_the_results": {"notes": ["Charges from +1 to −1 were calculated, in a supercell of 70 atoms whose images lie 10.1 Å apart. There, at one mean-value k-point, away from Γ, VASP relaxed 14 defect structures with PBEsol, and then, with r²SCAN, the best at each charge that the defect held. A relaxation stops, often at its first step in the second functional, once it is predicted to gain under 4 meV more in the first or 8 meV in the second, and that gain is counted. One that runs out of steps may have up to 50 meV left. The size correction (after Kumagai and Oba) uses a static permittivity of 11.2 to 12.0 by axis. Of three sites it is on the one that is lowest at a charge of +1, by 0.45 and 0.46 eV in PBEsol. Its other charges were started only there, and on another site its levels may differ. Of the five sites that O has, only three were calculated.", "VASP then ran HSE06 on four of the defect's structures and on the perfect cell, with the atoms held. Those are the states that were stable in r²SCAN or might become so, and the hybrid hasn't tested any other charge. The valence-band top is the perfect cell's highest level, moved by r²SCAN's step from its k-point to the true top, and the gap of 5.2 eV is HSE06's by our DFT code.", "As the Fermi level rises through the gap, the defect's charge goes from +1 to −1. (+1/−1) lies 4.04 eV above the valence-band top and 1.13 eV below the conduction-band bottom. It takes more than one electron at once (negative U), and there the charge 0 lies 0.48 eV higher.", "Counting from the valence-band top, the study from r²SCAN's energies, in the same gap, has (+1/0) at 3.92 eV; (0/−1) at 3.96 eV. That study's energy at a charge of 0 isn't plain r²SCAN's, whose self-interaction tends to spread a carrier. The trapped electron's energy is taken from its orbital, as calculated in the same structure without that carrier. Not all of that study's levels are settled.", "At a charge of +1, it has 2 Ge at 2.19 to 2.72 Å and 1 Ca at 3.00 Å, where O had 2 Ge at 1.74 to 1.87 Å, and lies 0.8 Å off the site. At a charge of −1, it has 2 Ca at 2.56 to 2.62 Å, 8 O at 2.79 to 3.12 Å and 1 Ge at 2.89 Å, where O had 2 Ge at 1.74 to 1.87 Å and 3 O at 2.55 to 2.85 Å (of which 1 Ge is now 3.41 Å away), and lies 2.0 Å off the site.", "With self-interaction taken out, the study in r²SCAN traps an electron 1.24 eV from the conduction-band bottom, at a charge of 0. Methods can differ by half an eV or more on such a carrier, even on one structure.", "At a charge of −1 it has moved so far that it is really an interstitial beside a vacancy. Only the nearest neighbours are listed, so longer bonds may be left out.", "HSE06 often makes so wide a gap too narrow, by a few tenths of an eV or, in the widest, by over 2 eV, so levels may lie further from one edge or both than is given, and one just inside the true gap may be missed."]}, "run_times": {"this_property": ["Our DFT code, r²SCAN single point (14 atoms, 60 k-points): 13 s on 4 vCPUs (AMD EPYC).", "Our DFT code, HSE06 single point with band energies (14 atoms, 36 k-points, bands at 3 k-points): 48 s on 16 vCPUs (AMD EPYC).", "Our DFT code, r²SCAN single point with band energies (14 atoms, 105 k-points, bands at 4 k-points): 20 s on 4 vCPUs (AMD EPYC).", "Our DFT code, r²SCAN DFPT Γ-point phonons, permittivity and Born charges with their ground state (14 atoms, 60 k-points, further k-points of its own for the field's response): 36 s on 16 vCPUs (AMD EPYC).", "pydefect, finite-size charge corrections, 20 runs: 2 to 3 s each on 4 vCPUs (AMD EPYC), summing to 42 s.", "Its runs, timed or not, include those on the perfect crystal, and the semilocal search for the defect's structures."]}}